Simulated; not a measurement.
{"formula": "BaCeO3", "space_group": "Imma", "property": "band gap under pressure", "method": {"name": "r²SCAN, from cells of slightly less and more volume with the shape and atoms relaxed, at 0 K", "program": "dft", "known_error": "In our tests of r²SCAN on nine mostly stiff crystals without moments, the gap's dE/d ln V was on average 1.0 eV from the measured one and its dE/dP 7 meV per GPa, though a soft crystal's error per GPa can be many times that."}, "notes": ["The remaining notes are on the crystal's structure and ground state.", "The gap in r²SCAN is typically 20 to 30% too narrow, by our tests."], "structure": {"cell": {"a": 6.221, "b": 8.777, "c": 6.284}, "sites": [["Ba", "4e", 0, 0.25, 0.4902], ["Ce", "4a", 0, 0, 0], ["O", "4e", 0, 0.25, 0.9162], ["O", "8g", 0.25, 0.0472, 0.25]], "relaxed_in": "r²SCAN", "starting_structure": "a calculated one from the Materials Project"}, "values": {"gap_slope_with_pressure_meV_per_GPa": 9.4, "gap_slope_with_log_volume_eV": -1.12, "least_direct_gap_slope_with_log_volume_eV": -1.12, "hydrostatic_bulk_modulus_GPa": 119}, "ground_state": {"method": "r²SCAN", "program": "dft", "energy_above_hull_meV_per_atom": 0, "band_gap_eV": 2.5, "magnetic_order": "none"}, "notes_on_the_results": {"notes": ["With 2% less and more volume (steps of 0.02 in ln V), and the shape and atoms relaxed, the pressure changes by +2.47 and −2.28 GPa, which is a bulk modulus of 119 GPa. Each 1% of volume changes a by 0.39%, b by 0.39% and c by 0.22%.", "The r²SCAN gap changes by +21 meV when squeezed and by −23 meV when stretched, so dE/d ln V is −1.12 eV and dE/dP is 9.4 meV per GPa.", "The gap stays direct, so the least direct gap has nearly the same slope."]}, "run_times": {"this_property": ["r²SCAN relaxation in a fixed cell, 6 runs (10 atoms, 6×6×6 k-mesh): from 10 s (1 step) to 24 s (5 steps) on 16 vCPUs (AMD EPYC), summing to 1.8 min.", "r²SCAN single point with band energies, 3 runs (10 atoms, 4×4×4 k-mesh, bands at 55 k-points): 11 to 22 s each on 4 vCPUs (AMD EPYC), summing to 55 s.", "Together these used 32 vCPU-minutes."]}}